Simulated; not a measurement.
{"formula": "Y2TeO6", "space_group": "P321", "property": "effective masses", "method": {"name": "r²SCAN without spin–orbit coupling or phonons, as the bare bands' conductivity masses, averaged over each edge's carriers at 300 K", "program": "The DFT code and BoltzTraP2 26.3.1", "known_error": "We have no test on bands as narrow as its holes', whose masses depend strongly on the functional, and whose real carriers often hop as small polarons, while in our tests the electrons' masses of 12 semiconductors were 8% off HSE06's."}, "notes": ["A carrier's mass is the harmonic mean over directions.", "The distance to the next band is the least at one k-point, among the states within 0.1 eV of the edge.", "The remaining notes are on the crystal's structure and ground state.", "The gap in r²SCAN is typically 20 to 30% too narrow, by our tests."], "structure": {"cell": {"a": 9.063, "c": 5.189}, "sites": [["Y", "3e", 0.3822, 0, 0], ["Y", "3f", 0.719, 0, 0.5], ["Te", "1a", 0, 0, 0], ["Te", "2d", "1/3", "2/3", 0.5034], ["O", "6g", 0.0767, 0.1991, 0.2109], ["O", "6g", 0.1336, 0.5892, 0.2909], ["O", "6g", 0.2269, 0.4651, 0.7172]], "relaxed_in": "r²SCAN", "starting_structure": "a calculated one from the Alexandria database"}, "values": {"electron_mass_mₑ": 0.87, "electron_masses_by_direction_mₑ": {"in the ab plane": 0.8, "along c": 1.0}, "electron_density_of_states_mass_mₑ": 0.83, "effective_density_of_conduction_states_at_300_K_per_cm3": 1.9e+19, "conduction_bottom_at": "Γ", "distance_to_the_next_conduction_band_eV": 0.11, "hole_mass_mₑ": 7.4, "hole_masses_by_direction_mₑ": {"in the ab plane": 8.8, "along c": 5.5}, "hole_density_of_states_mass_mₑ": 7.7, "effective_density_of_valence_states_at_300_K_per_cm3": 5.4e+20, "valence_top_at": "M", "distance_to_the_next_valence_band_eV": 0.02}, "ground_state": {"method": "r²SCAN", "program": "dft", "energy_above_hull_meV_per_atom": 12, "magnetic_order": "none"}, "notes_on_the_results": {"notes": ["The remaining notes are on the crystal's structure and ground state.", "The crystal lies 12 meV per atom above another structure of this formula, a measured one (COD 2213598) in space group P2_12_12_1."]}, "run_times": {"this_property": ["r²SCAN single point with band energies, 5 runs (27 atoms, 36 k-points): from 13 s (bands at 27 k-points) to 97 s (bands at 320 k-points) on 16 vCPUs (AMD EPYC), summing to 4.3 min.", "BoltzTraP2, band interpolation and Boltzmann transport (27 atoms, 11 bands, 110 irreducible k-points): 7 s on 4 vCPUs (AMD EPYC).", "Together these used 69 vCPU-minutes."]}}